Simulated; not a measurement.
{"formula": "Na2In2Te3Se", "space_group": "C2", "property": "relaxed structure and formation energy", "method": {"name": "r²SCAN+rVV10", "program": "dft"}, "notes": ["The values with spin–orbit coupling rest on a further run, with no atom moved. All the others leave it out.", "The hull is built from a list of measured and predicted phases of these elements, in the same method. Most of those were relaxed by a learned potential and then loosely by DFT, which in a few left the potential's cell as it was.", "A label such as Te1 counts that element's sites, in the structure's order.", "The formation energy is relative to bcc Na, fcc In, trigonal Te and trigonal Se.", "Our list of phases has no other structure of this formula, so none was compared.", "The gap in r²SCAN+rVV10 is typically 20 to 30% too narrow, by our tests.", "With spin–orbit coupling a gap in r²SCAN+rVV10 is usually too narrow, so it needn't be nearer the real one than the gap without."], "values": {"formation_energy_eV_per_atom": -0.771, "energy_above_hull_meV_per_atom": 29, "cohesive_energy_eV_per_atom": 2.99, "band_gap_eV": 1.78, "gap_is_direct": true, "least_direct_gap_eV": 1.78, "density_g_per_cm3": 4.38, "volume_Å3_per_atom": 34.98, "magnetic_order": "none", "formation_energy_with_spin_orbit_eV_per_atom": -0.767, "band_gap_with_spin_orbit_eV": 1.64, "least_direct_gap_with_spin_orbit_eV": 1.64, "dimensions_of_bonding": 3, "is_polar": true, "nearest_neighbours_Å": {"In–Se": 2.6, "In–Te": 2.78, "Na–Se": 2.86}, "neighbours": {"Na": "1 Se at 2.86 Å and 3 Te (2 at 3.09 and 1 at 3.11 Å) [NaSeTe₃, with angles of 94 to 134°]", "In": "1 Se at 2.60 Å and 3 Te (2 at 2.78 and 1 at 2.79 Å) [InSeTe₃ tetrahedron, angles 103 to 120°]", "Te1": "2 In at 2.79 Å (111° apart) and 2 Na at 3.11 Å", "Te2": "2 In at 2.78 Å (110° apart) and 2 Na at 3.09 Å", "Se": "2 In at 2.60 Å (111° apart) and 2 Na at 2.86 Å"}, "lowest_mixture_of_other_formulas": [{"formula": "NaInTe2", "space_group": "I4/mcm", "share_of_atoms": 0.75, "formation_energy_eV_per_atom": -0.729, "structure_is_from": "the Materials Project"}, {"formula": "NaInSe2", "space_group": "R-3m", "share_of_atoms": 0.25, "formation_energy_eV_per_atom": -1.013, "structure_is_from": "the Materials Project"}], "energy_above_that_mixture_meV_per_atom": 29}, "structure": {"cell": {"a": 12.812, "b": 7.23, "c": 7.106, "beta": 121.77}, "sites": [["Na", "4c", 0.1077, 0, 0.8446], ["In", "4c", 0.1226, 0.4741, 0.3801], ["Te", "2a", 0, 0.6924, 0], ["Te", "4c", 0.249, 0.7262, 0.7238], ["Se", "2b", 0, 0.2714, 0.5]], "relaxed_in": "r²SCAN+rVV10", "before_relaxation": {"source": "a calculated one from the Open Quantum Materials Database", "space_group": "C2", "cell": {"a": 13.821, "b": 6.987, "c": 6.875, "beta": 117.81}, "sites": [["Na", "4c", 0.1138, 0, 0.8482], ["In", "4c", 0.1227, 0.4731, 0.3794], ["Te", "2a", 0, 0.6955, 0], ["Te", "4c", 0.2491, 0.7234, 0.7278], ["Se", "2b", 0, 0.2673, 0.5]]}}, "notes_on_the_results": {"notes": ["DFT reaches this structure both by itself and after a learned potential has taken the relaxation's first steps. No distortion of lower symmetry was looked for, except any that an order of spins or orbitals brings, so the crystal may be unstable against one.", "Through its 3 Te and 1 Se, Na shares corners with 4 Na (Na–Se/Te–Na 89 to 101°) and 8 In. Through its 3 Te and 1 Se, In shares corners with 8 Na and 4 In (In–Se/Te–In 110 to 111°).", "No moments survive from a start with parallel spins.", "The band gap is direct, at Γ."], "on_the_method": {"known_error": "On compounds with a large volume per atom in our tests, it missed measured formation enthalpies by 0.06 eV per atom and volumes by 1.7% on average. Its competing phases and elements may have used any of our builds. Put on one zero, their energies agreed within 0.13 meV per atom in nine of ten, but about one magnetic run in fifty ended in another state."}}, "run_times": {"relaxation_and_ground_state": ["The learned potential PET-MAD, first guess at the structure, which DFT may not use (8 atoms): 14 s on 4 vCPUs (AMD EPYC).", "r²SCAN+rVV10 single point, 4 runs (8 atoms): from 15 s (24 k-points) to 23 s (144 k-points) on 4 vCPUs, summing to 78 s.", "r²SCAN+rVV10 relaxation, 3 runs (8 atoms): from 10 s (24 k-points, 2 steps) to 32 s (32 k-points, 8 steps) on 4 vCPUs (AMD EPYC), summing to 61 s.", "r²SCAN+rVV10 single point with band energies (8 atoms, 48 k-points, bands at 88 k-points): 9 s on 16 vCPUs (AMD EPYC).", "r²SCAN+rVV10 single point with band energies (8 atoms, 48 k-points, bands at 5 k-points): 21 s on 4 vCPUs (Intel Xeon).", "r²SCAN+rVV10+SOC single point with band energies, 2 runs (8 atoms, 24 k-points): 9 s (bands at 10 k-points) and 14 s (with a search for the band edges over many further k-points) on 16 vCPUs (AMD EPYC).", "Together these used 20 vCPU-minutes."]}}